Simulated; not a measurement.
{"defect": "Al in place of Si", "place": "3.8 Å into the amorphous SiO₂ from interface 2, the N face, (000-1), of Al₀.₂₅Ga₀.₇₅N under SiO₂", "stack": "SiO₂ on the polar faces of Al₀.₂₅Ga₀.₇₅N", "series": ["Al on the Si site of amorphous SiO₂ in a stack of SiO₂ on the polar faces of Al₀.₂₅Ga₀.₇₅N, by its depth at interface 2, the N face, (000-1), of Al₀.₂₅Ga₀.₇₅N under SiO₂"], "model": "The clean cell has 266 atoms and is 11.5 × 11.5 Å in the plane. It repeats 12 Å of Al₀.₂₅Ga₀.₇₅N and 13 Å of amorphous SiO₂, with no vacuum. In the plane the Al₀.₂₅Ga₀.₇₅N has r²SCAN's lattice constant of GaN (a = 3.184 Å). About a quarter of each plane's cations are Al, at random, but its band edges are an ordered alloy's. The film is one small, fully bonded network of about 2.3 g/cm³, which stands in for the glass. Interface 1 has nine Ga–O and three Al–O bonds to the film. Interface 2 has seven N–Si and four N–Ga bonds to the film, with four Ga atoms in the film beside it. Both faces' bonding was chosen by counting electrons, to fill every bond and to offset the crystal's polarisation. The cell has one threefold Al atom and three threefold O atoms. The cell began with the bonds of a model of SiO₂ on the polar faces of GaN. That is one of 48 networks that were annealed by switching bonds under a model of springs, with six H atoms on chosen sorts of site. The learned potential PET-MAD relaxed the lowest, and r²SCAN chose among eight for a low energy, a clean gap, a small field in the channel and a usual density. The cell was aged until 47 anneals and pushes with PET-MAD proposed nothing that r²SCAN put 0.01 eV lower. r²SCAN then relaxed its atoms and its period. A real interface has many local structures, and this is only one.", "method": "Plane-wave PAW DFT in our DFT code, with waves that fade out about a cutoff of 510 eV and end at 561, the one k-point (¼, ¼, ¼) and 0.01 eV of Gaussian smearing. The meta-GGA r²SCAN and the screened hybrid HSE06 each relaxed all the atoms, at a fixed lattice. The learned potential PET-MAD, which knows no charge, relaxed 48 starts near this site and proposed 17 forms. Rough neutral single points, and then the relaxed states' orbitals, suggested which charges could be stable with the Fermi level between about -0.8 and 5.3 eV on HSE06's scale below. No charge past ±4 was tried, nor past ±2 in a cell that differs from the clean one only by an O atom or an added H. r²SCAN relaxed the likeliest forms, and some that were built by rule, with the charge +1, 0 or −1. In each charge that it held, it also relaxed any new form among the lowest two that another learned potential found from those forms and 32 or more distortions. That search had two rounds, whose starts and forms are counted together, repeats included. The second had more and other distortions, and handed up to twice as many forms to r²SCAN. HSE06 relaxed the lowest of them and further starts, with the charge +1, 0 or −1. Each charge's lowest state was then solved again, in every functional, with a free spin and a search for lower electronic states. A charge counts only if it stays at the defect. Its periodic images are removed by this study's own solution of Komsa and Pasquarello's model, with a Gaussian charge and a fitted dipole between layers of calculated permittivity, lined up at the far atoms. As a check, HSE06 relaxed each state again in a cell of twice the area, without that search. A layer's band edges are calculated apart, in the same functional on a k-mesh, and lined up by the potential at its inner atoms. They are the bulk material's, and lack a thin layer's confinement, though a monolayer's are those of the lone sheet. A crystal's have r²SCAN's shift from spin–orbit coupling, which nothing else has, and a glass's lie in the tails of its bands. No energy has vibrations or temperature.", "known_errors": "Against 10 measured levels of dangling bonds at Si and SiC under SiO₂, HSE06 was 0.58 eV off on average (28% of the gap). That failed our check, as it did no better between like cases than predicting no change. On Si its +1/0 levels were on average 0.31 eV too low (28%), and its 0/−1 levels 0.13 eV too high (12%). On SiC those of a C adatom over a second-layer C, which may not be the measured centre, were 2.01 eV too high (62%). On the hollow site, which was tried afterwards, its +1/0 level was 0.43 eV too low (13%), and its 0/−1 level 0.92 eV too high (28%). Against 46 measured levels of main-group defects in bulk crystals, placed in the middle of such stacks' channels, HSE06 gave a value for 43, and was 0.13 eV off on average (7% of the gap). That missed our marks, but beat predicting no change between like cases. Against 24 measured levels of transition metals placed likewise, HSE06 was 0.18 eV off on average (13% of the gap). That passed our check. Against 9 measured levels in insulators, which are less surely assigned, HSE06 gave a value for 7, and was 0.54 eV off on average (8% of the insulator's calculated gap), mostly too low. That missed our marks, but beat predicting no change between like cases. Against 36 measured valence offsets at insulators, HSE06 was 0.73 eV off on average (36% of their size), mostly too low. That missed our marks, but beat predicting no change between like cases. HSE06's isotropic hyperfine couplings were a median of 22% from 9 measured ones. That missed our marks, but beat predicting no change between like cases. This stack's HSE06 barrier for holes from Al₀.₂₅Ga₀.₇₅N into amorphous SiO₂, at its (0001) face, is 2.27 eV (70%) under one laboratory's measurement. A 4×4 k-mesh moved r²SCAN's formation energies of seven defects by up to 0.03 eV (about 1%) in a stack on Si that is 12 Å wide, and a Si vacancy's by 0.18 eV (about 5%) in one of 11 Å. The search for forms had one round unless the method says two, and it can miss a lower one, above all in a glass. After one round, a harder search put some charge over 0.1 eV lower in r²SCAN in 18 of 70 random defects, by 0.55 eV on average (19% of those formation energies) and up to 1.3. After two, a third round did so in 8 of 50 others, by 0.47 eV on average (23% of those formation energies) and up to 1.0. A state with fewer than two unpaired electrons had our DFT code's light search for lower electronic states, and its standard one lowered none of 180 such states. In 139 defects, VASP's r²SCAN levels on the same structures differed by 0.02 eV on average (0.8% of the first layer's HSE06 gap).", "notes": ["The defect may have further levels in its own layer's wider gap, since a charge whose orbital lies in the bands of Al₀.₂₅Ga₀.₇₅N can't be kept on it here."], "conventions": "Edges, levels and orbitals count from each functional's own valence edge of Al₀.₂₅Ga₀.₇₅N, where that layer comes nearest to the defect. A formation energy has the Fermi level there, and exchanges atoms with fcc Al and Si. A solid element has its r²SCAN structure, a dense k-mesh, and no spin unless it's Cr, Mn, Fe, Co or Ni. A hybrid's energy for a metal is a doubtful zero, as the program often warned there of an unstable state, and its search lowered Co and Ni by 0.1 to 0.3 eV an atom. Atoms keep their numbers in the clean stack. The near atoms' places count from the defect's centre, with z across the layers. Each is at its periodic image nearest that, so a bond may cross the cell's edge. An IAO charge is an atom's charge in our DFT code's intrinsic atomic orbitals. A distortion includes any shift of whole layers against each other, which so small a cell can exaggerate.", "the_site_in_the_clean_stack_in_HSE06": {"atoms": [{"atom": "Si188", "bonds_angstrom": ["O 1.614", "O 1.620", "O 1.621", "O 1.649"], "bond_angles_degrees": [103.6, 103.6, 107.3, 113.1, 113.3, 115.7], "iao_charge": 1.84}]}, "band_edges_eV": {"HSE06": {"Al₀.₂₅Ga₀.₇₅N": {"valence": 0.0, "conduction": 3.72}, "amorphous SiO₂": {"valence": -0.84, "conduction": 6.63}}, "HISS": {"Al₀.₂₅Ga₀.₇₅N": {"valence": 0.0, "conduction": 4.6}, "amorphous SiO₂": {"valence": -1.07, "conduction": 7.47}}, "TASK": {"Al₀.₂₅Ga₀.₇₅N": {"valence": 0.0, "conduction": 3.68}, "amorphous SiO₂": {"valence": -0.69, "conduction": 7.81}}, "r²SCAN": {"Al₀.₂₅Ga₀.₇₅N": {"valence": 0.0, "conduction": 2.9}, "amorphous SiO₂": {"valence": -0.57, "conduction": 5.79}}, "G₀W₀ from HSE06, in the bulk crystal, on HSE06's scale, with no like correction to the defect's levels": {"known_error": "G₀W₀'s edges aren't shown to be better than the hybrids'. It has no vertex terms or vibrations, its gap of Si is 1.41 eV, or 26% over the 1.12 measured at room temperature, and a start from r²SCAN made seven crystals' gaps 6 to 15% narrower.", "Al₀.₂₅Ga₀.₇₅N": {"valence": -0.83, "conduction": 3.65}}}, "lowest held charges as the Fermi level rises through the gap of Al₀.₂₅Ga₀.₇₅N": {"HSE06": ["0", "−1"], "HISS": ["0", "−1"], "TASK": ["−1"], "r²SCAN": ["−1"]}, "charge_transition_levels": [{"charges": "0/−1", "eV": {"HSE06": 0.43, "HISS": 0.64, "TASK": -0.05}, "against Al₀.₂₅Ga₀.₇₅N": {"in the gap": ["HSE06", "HISS"], "under the valence edge": ["TASK"]}, "in_HSE06": {"both_charges_can_be_the_lowest": true, "that without the shift of the whole Al₀.₂₅Ga₀.₇₅N against the rest": 5.7, "note": "The two charges differ in their bonds, so the distortion and any relaxation energy include that rebonding, which may have a barrier.", "from the edges of Al₀.₂₅Ga₀.₇₅N, eV": {"over_valence": 0.43, "under_conduction": 3.29}, "from the edges of amorphous SiO₂, eV": {"over_valence": 1.27, "under_conduction": 6.2}, "at the fixed atoms of charge 0": {"vertical_level_eV": 1.98, "relaxation_energy_eV": 1.55}, "eV in a cell of twice the area": 0.45}}], "charge_states": [{"charge": "0", "formation_energy_eV": {"HSE06": 2.6, "HISS": 2.79}, "in_HSE06": {"net_spin_moment_mu_B": 1, "atoms": [{"atom": "Al267", "bonds_angstrom": {"O257": 1.703, "O253": 1.742, "O237": 1.763, "O240": 1.787}, "bond_angles_degrees": [83.5, 103.8, 107.1, 117.3, 121.7, 121.9], "iao_charge": 1.42}, {"atom": "O240", "bonds_angstrom": {"Si187": 1.639, "Al267": 1.787}, "bond_angles_degrees": [122.8], "iao_charge": -0.67, "iao_charge_in_the_clean_stack": -0.91}, {"atom": "O237", "bonds_angstrom": {"Si199": 1.654, "Al267": 1.763}, "bond_angles_degrees": [171.3], "iao_charge": -0.7, "iao_charge_in_the_clean_stack": -0.91}, {"atom": "Ga142", "bonds_angstrom": {"N135": 1.901, "N121": 1.902, "N126": 1.909}, "bond_angles_degrees": [113.0, 115.3, 117.8], "iao_charge": 1.0, "iao_charge_in_the_clean_stack": 0.99}, {"atom": "O154", "bonds_angstrom": {"Si178": 1.637, "Al144": 1.806}, "bond_angles_degrees": [133.8], "iao_charge": -0.91, "iao_charge_in_the_clean_stack": -0.86}], "new_bonds_angstrom": {"O237–Al267": 1.76, "O240–Al267": 1.79, "O253–Al267": 1.74, "O257–Al267": 1.7}, "broken_bonds_angstrom": {"Ga142–O154": 2.69}, "largest_move_of_a_host_atom_angstrom": {"within 5 Å": 0.53, "beyond": 0.39}, "hirshfeld_spins": {"O240": 0.46, "O237": 0.42}, "hyperfine_couplings_MHz": [{"atom": "O237", "isotope": "O-17", "isotropic": -51.5, "principal_values": [-200.4, 22.7, 23.2]}, {"atom": "O240", "isotope": "O-17", "isotropic": -33.1, "principal_values": [-196.1, 47.9, 48.9]}, {"atom": "Al267", "isotope": "Al-27", "isotropic": -31.6, "principal_values": [-32.5, -31.2, -31.0]}, {"atom": "O258", "isotope": "O-17", "isotropic": -17.5, "principal_values": [-30.4, -11.0, -11.0]}], "localised_orbitals": [{"eV": 1.02, "spin": "down", "filling": 0.0, "share_on_the_near_atoms": 0.9, "largest_shares": {"O240": 0.44, "O237": 0.4}}], "included_correction_for_periodic_images_eV": 0.0, "near_atoms_angstrom": {"Al267": [0.0, 0.0, 0.0], "O257": [-1.38, -0.6, -0.81], "O253": [-0.07, -0.58, 1.64], "O237": [1.51, 0.05, -0.9], "O240": [0.29, 1.75, 0.19], "Si192": [-1.29, -0.2, 2.59], "O221": [-0.25, 1.86, -2.25], "Si187": [-0.07, 2.84, -0.98], "O255": [-1.48, 1.38, 2.32], "Si177": [-1.79, -1.28, -2.18], "Si199": [2.79, 0.18, -1.94], "O164": [2.78, 0.34, 2.09], "O239": [-0.73, -0.88, -3.35], "Ga161": [2.35, -1.39, 2.53], "O251": [-2.85, -0.69, 2.31], "O163": [1.25, -2.78, 2.16], "O256": [-1.64, -2.91, -2.08], "Si178": [4.4, 2.25, -6.41], "O154": [4.24, 2.71, -7.97], "N135": [0.5, 2.61, -10.14], "Ga142": [2.3, 3.11, -9.79], "N126": [3.55, 1.75, -10.28], "Al144": [5.18, 2.38, -9.48], "N121": [2.74, 4.91, -10.2]}}, "change of HSE06's formation energy in a cell of twice the area, eV": 0.02, "higher_forms_without_the_electronic_search": {"HSE06": [{"eV_higher": 0.05, "net_spin_moment_mu_B": 1, "new_bonds_angstrom": {"O237–Al267": 1.71, "O240–Al267": 1.73, "O253–Al267": 1.91, "O257–Al267": 1.72}}]}}, {"charge": "−1", "formation_energy_eV": {"HSE06": 3.03, "HISS": 3.42, "r²SCAN": 2.33}, "in_HSE06": {"net_spin_moment_mu_B": 0, "atoms": [{"atom": "Al267", "bonds_angstrom": {"O237": 1.726, "O240": 1.743, "O257": 1.744, "O253": 1.803}, "bond_angles_degrees": [101.6, 102.9, 106.1, 113.4, 115.3, 117.0], "iao_charge": 1.39}], "new_bonds_angstrom": {"O237–Al267": 1.73, "O240–Al267": 1.74, "O253–Al267": 1.8, "O257–Al267": 1.74}, "largest_move_of_a_host_atom_angstrom": {"within 5 Å": 0.23, "beyond": 0.1}, "included_correction_for_periodic_images_eV": 0.17, "near_atoms_angstrom": {"Al267": [0.0, 0.15, -0.05], "O253": [-0.06, -0.54, 1.62], "O257": [-1.39, -0.57, -0.81], "O237": [1.48, -0.01, -0.91], "O240": [-0.19, 1.85, 0.27], "Si192": [-1.27, -0.23, 2.59], "O221": [-0.37, 1.93, -2.26], "Si187": [-0.29, 2.87, -0.91], "Si177": [-1.81, -1.22, -2.18], "O255": [-1.57, 1.34, 2.49], "Si199": [2.69, 0.1, -1.92], "O164": [2.77, 0.36, 2.13], "O239": [-0.77, -0.85, -3.39], "Ga161": [2.33, -1.37, 2.51], "O251": [-2.84, -0.73, 2.31], "O163": [1.26, -2.8, 2.19], "O256": [-1.71, -2.85, -2.13]}}, "change of HSE06's formation energy in a cell of twice the area, eV": 0.04, "higher_forms_without_the_electronic_search": {"HSE06": [{"eV_higher": 0.13, "net_spin_moment_mu_B": 0, "new_bonds_angstrom": {"Si208–O240": 1.75, "O237–Al267": 1.72, "O240–Al267": 1.94, "O253–Al267": 1.75, "O257–Al267": 1.72}, "broken_bonds_angstrom": {"N14–Si208": 3.1}}], "r²SCAN": [{"eV_higher": 0.07, "net_spin_moment_mu_B": 0, "new_bonds_angstrom": {"Si208–O240": 1.75, "O237–Al267": 1.72, "O240–Al267": 1.93, "O253–Al267": 1.75, "O257–Al267": 1.72}, "broken_bonds_angstrom": {"N14–Si208": 3.09}}]}}], "to_add_to_HSE06's_formation_energies_eV": {"with Si from amorphous SiO₂ that is in equilibrium with the element O": -8.58}, "charges_tried_and_not_held": {"HSE06": {"+1": "a hole lay in the stack's own filled states, wholly or in part"}, "r²SCAN": {"+1": "a hole lay in the stack's own filled states, wholly or in part", "0": "a hole lay in the stack's own filled states, wholly or in part"}}, "agreement_of_the_functionals": {"formation_energies_of_one_sign": "2 of 2"}, "run_times": ["r²SCAN relaxation in our DFT code (266 atoms): 43 s on 16 vCPUs (AMD EPYC).", "search of the defect's forms with the learned potential PET-MAD, 2 runs (266 atoms): 138 to 431 s each on 16 vCPUs (AMD EPYC, Intel Xeon).", "r²SCAN single point with a search for lower states in our DFT code (266 atoms): 146 s on 16 vCPUs (AMD EPYC).", "r²SCAN rough single points on the proposed forms in our DFT code, 5 runs (266 atoms): 52 to 201 s each on 16 vCPUs (AMD EPYC 9755, Intel Xeon 6975P-C).", "r²SCAN relaxation in our DFT code, 11 runs (266 atoms): 12 to 27 s each on one H100.", "relaxations with a learned potential, and not DFT, 2 runs (266 atoms): 6 to 12 s each on one shared H100.", "r²SCAN single point with a search for lower states in our DFT code (266 atoms): 14 s on one H100.", "HSE06 relaxation in our DFT code, 9 runs (266 to 532 atoms): 16 to 113 s each on one H100.", "HSE06 single point with a search for lower states in our DFT code (266 atoms): 35 s on one H200.", "HSE06 single point with a search for lower states in our DFT code, 3 runs (266 atoms): 38 to 50 s each on one H100.", "HISS single point with a search for lower states in our DFT code, 3 runs (266 atoms): 53 to 73 s each on one H100.", "TASK single point with a search for lower states in our DFT code, 2 runs (266 atoms): 15 to 19 s each on one H100.", "TASK single point with a search for lower states in our DFT code (266 atoms): 122 s on 16 vCPUs (AMD EPYC).", "HSE06 relaxation in our DFT code (532 atoms): 41 s on one H200."]}